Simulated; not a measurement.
{"material": "amorphous SiO₂/largely crystalline HfO₂ with an oxide layer of 50% Dy and 50% Ge", "family": "dipole layers between amorphous silica and largely crystalline hafnia", "design": {"dopant": "Ge", "codopant": "Dy", "share": 50}, "added_cations_1e14_per_cm2": {"Dy": 3.63, "Ge": 3.63}, "method": "Learned potentials made this structure. NEP89 quenched the two films, and PET-MAD relaxed them, and then, with every mass set to 25 u, melted the middle of the stack at 5000 K, held it at 3200 K for 4.5 ps, cooled it to 1400 K in 9 ps and then to 100 K, and relaxed it. r²SCAN in our DFT code at 500 eV (PAW, Γ point, dipole correction) then relaxed it for up to 12 steps, towards 0.12 eV/Å. Atoms tagged 0 stayed where the potentials put them, and those tagged 2 moved as one body. The undoped stacks' and crystalline oxides' values were calculated beforehand in our DFT code, with the same PAW files. A threshold shift is the vacuum step of a blank, which is the same stack with a layer of HfO₂, less this stack's. The learned potential is poor for open 4f shells, so it melted Y in place of Dy, and only the DFT relaxation tells the two apart. There Dy is trivalent, with its 4f electrons held in the core, so their levels are left out of the gap.", "check_against_measurements": "This method missed its check: for six elements, differences between mean shifts were 0.32 V off, where 0.25 was allowed and predicting no change gives 0.44. That supports a large change's direction, and not its size. The other quantities are unchecked. Measured with Dy alone, in other stacks: about −0.25 V from a 1 nm cap, of which an unknown share reached the interface (Van Elshocht et al., Journal of Vacuum Science and Technology B 27, 209, 2009). No measured shift was compared for Ge.", "limits": "There is no silicon channel, gate metal or fixed charge, and the layer was put at the interface by hand. The potentials have no explicit long-range electrostatics. PET-MAD's energies favour large dipoles more than r²SCAN's do, so it probably exaggerates differences between layers. The slab's free faces can set its gap. The melt's height is fixed by an assumed volume for each oxide, which the added thickness mostly repeats.", "note": "This is one small glass. Its step scatters from glass to glass by 0.6 to 1.2 V, depending on the layer, so only the mean of many is a prediction. A state's shares are as our DFT code divides it among the atoms, and another division would give other shares.", "caution": "Some of these results are doubtful; see the notes after them.", "zero_of_the_shifts": "The blank only adds HfO₂ to HfO₂, which should shift nothing, yet its vacuum step lies 0.26 ± 0.05 V from that of the stack with no layer, for an unknown cause. So the zero of these shifts is unsure by about that much, and those from the blank were mostly more negative than the measured ones. This layer's mean shift is negative from the blank and positive from the stack with no layer, so the calculation doesn't show which way it moves a threshold.", "threshold_shift_of_all_cells_V": {"mean": -0.188, "standard_error": 0.068, "cells": 127, "mean_from_the_stack_with_no_layer": 0.074}, "r2SCAN": {"vacuum_step_hafnia_less_silica_eV": -1.169, "slab_gap_eV": 4.076, "highest_filled_state_shares": {"O": 0.95, "Si": 0.0, "Hf": 0.04, "Dy": 0.0, "Ge": 0.0}, "lowest_empty_state_shares": {"O": 0.57, "Si": 0.01, "Hf": 0.26, "Dy": 0.04, "Ge": 0.13}, "threshold_shift_V": -0.183, "largest_force_left_eV_per_angstrom": 0.765, "dopants": {"Dy": {"effective_coordination_number": 3.87, "oxygen_bond_angstrom": 2.17, "share_of_its_oxygens_on_Si": 0.39, "share_of_its_oxygens_on_Hf": 0.56}, "Ge": {"effective_coordination_number": 3.97, "oxygen_bond_angstrom": 1.754, "share_of_its_oxygens_on_Si": 0.07, "share_of_its_oxygens_on_Hf": 0.71}}, "Si_O_Si_bridges": 45, "oxygens_on_one_Si": 6, "O_O_bonds": 0}, "structure_from_the_learned_potentials": {"cell_angstrom": [10.5, 10.5, 29.0], "elements": "O O O O Si O O Si O Si O Si O O O O O Si Si O O Si Si Si O Si O O O Si O O O Si Si O O O Si O Si O O Si O Si O O Si O O O O O Si O O O O O O Si O Si Si O O O Si O O Si O O Hf O O O O O Hf O Hf Hf O O O Hf Hf O Hf Hf O O Hf Hf O O O O O O O O O Hf O O Hf Hf O O O O O O O Hf O O O Hf Hf Hf O Hf Hf O O O Hf O O O Hf O O O Hf O Hf O Hf O Dy O O O O O Ge Dy O O O O Dy O O O Ge Ge O Dy Ge O", "tags": "1110101011001110101010100111111101010000011100000000000110011100111100011122121222121121222221111111221212212122121121211121112222122112211121221111111111111111111111", "positions_angstrom": [[4.322, 7.047, 10.306], [7.443, 7.559, 10.036], [9.859, 2.337, 12.173], [5.884, 2.443, 5.577], [2.829, 1.706, 11.532], [0.564, 1.267, 5.492], [6.796, 1.313, 12.572], [8.22, 1.629, 8.377], [9.24, 6.118, 9.128], [4.469, 5.404, 10.272], [4.979, 0.571, 7.343], [3.121, 4.092, 7.76], [5.373, 9.638, 12.389], [0.688, 9.39, 9.925], [1.652, 8.306, 12.128], [8.508, 2.124, 5.338], [10.007, 9.868, 12.236], [9.2, 8.319, 5.954], [1.657, 8.442, 9.049], [8.0, 7.351, 5.348], [5.688, 0.642, 10.105], [5.835, 0.018, 8.596], [6.92, 6.322, 11.042], [1.862, 1.843, 8.854], [3.276, 1.653, 5.708], [4.364, 8.03, 9.016], [8.53, 2.092, 9.886], [3.444, 4.844, 9.165], [10.333, 6.496, 11.621], [1.409, 6.867, 11.422], [10.285, 4.133, 10.348], [1.644, 6.966, 9.825], [7.012, 6.582, 7.625], [9.5, 5.499, 10.582], [3.934, 6.487, 6.247], [3.144, 9.057, 9.255], [9.583, 1.3, 7.574], [5.411, 6.386, 5.553], [4.66, 1.943, 6.527], [0.157, 7.94, 5.305], [6.974, 6.236, 6.024], [1.924, 0.406, 11.872], [3.074, 1.846, 9.918], [9.919, 2.569, 10.618], [1.915, 0.639, 7.763], [9.534, 1.0, 5.97], [1.792, 3.168, 7.892], [2.84, 7.321, 5.388], [8.152, 7.243, 8.586], [7.395, 0.229, 8.189], [2.162, 9.77, 5.502], [4.149, 7.168, 7.689], [7.429, 4.682, 5.706], [3.195, 5.057, 6.472], [1.643, 8.293, 5.885], [4.299, 1.523, 12.152], [6.059, 5.276, 10.092], [9.048, 9.944, 5.703], [7.467, 2.858, 7.619], [8.16, 5.352, 11.453], [4.169, 4.74, 11.707], [5.55, 0.58, 11.729], [4.41, 3.12, 7.616], [1.981, 0.748, 6.117], [2.969, 4.413, 12.739], [0.579, 1.758, 9.823], [5.649, 8.932, 8.728], [2.226, 3.062, 12.198], [7.337, 3.072, 6.011], [9.196, 7.953, 7.557], [1.437, 8.235, 7.482], [0.902, 9.687, 11.533], [3.8, 3.075, 20.021], [0.035, 8.475, 19.986], [2.08, 0.476, 23.267], [0.328, 6.875, 23.691], [3.345, 1.868, 17.032], [2.084, 9.723, 21.683], [0.76, 1.95, 17.334], [5.581, 9.73, 21.679], [9.079, 0.477, 23.265], [5.581, 7.203, 21.88], [8.443, 9.045, 15.933], [5.58, 0.48, 23.263], [0.836, 0.475, 19.537], [5.098, 1.713, 15.153], [5.58, 1.953, 21.873], [9.242, 10.415, 19.725], [7.332, 8.317, 22.163], [7.331, 4.434, 23.636], [5.58, 5.729, 23.268], [0.332, 3.062, 22.165], [3.832, 4.434, 23.64], [0.858, 3.214, 19.908], [6.268, 6.876, 17.098], [2.438, 2.0, 18.967], [3.83, 8.535, 20.149], [5.573, 3.487, 17.887], [1.998, 5.761, 12.483], [10.195, 5.446, 18.943], [0.33, 4.432, 23.636], [9.081, 7.198, 21.87], [8.352, 7.514, 17.411], [7.334, 6.877, 23.69], [7.634, 8.434, 20.041], [7.331, 3.067, 22.162], [2.08, 7.195, 21.877], [5.446, 8.389, 18.076], [3.829, 8.315, 22.167], [10.195, 3.441, 18.292], [7.331, 9.685, 23.638], [0.329, 9.682, 23.634], [9.128, 1.901, 19.024], [2.081, 1.946, 21.875], [3.915, 5.727, 19.586], [5.79, 0.586, 17.644], [3.828, 6.875, 23.695], [5.476, 4.55, 19.602], [9.082, 1.948, 21.875], [7.766, 2.799, 14.567], [3.338, 4.341, 14.28], [2.022, 5.353, 19.482], [3.83, 3.066, 22.165], [2.877, 7.875, 16.739], [1.698, 9.619, 17.418], [2.0, 9.236, 19.529], [2.08, 5.726, 23.268], [5.58, 4.481, 21.681], [3.83, 1.626, 23.691], [3.832, 9.684, 23.64], [7.113, 2.119, 18.452], [7.329, 1.627, 23.688], [9.078, 9.726, 21.68], [8.361, 3.366, 17.201], [5.403, 9.767, 19.456], [9.081, 4.475, 21.679], [0.33, 1.624, 23.694], [7.03, 3.213, 20.057], [8.731, 6.926, 19.262], [3.542, 0.292, 19.234], [9.08, 5.728, 23.262], [6.952, 5.907, 18.925], [0.331, 8.312, 22.162], [2.083, 4.474, 21.684], [0.118, 6.488, 14.219], [6.657, 8.1, 15.506], [9.505, 4.942, 15.203], [10.277, 0.097, 15.397], [4.313, 6.415, 16.521], [9.372, 9.988, 17.695], [8.016, 4.209, 15.649], [9.395, 0.858, 13.537], [2.183, 4.157, 17.908], [2.053, 7.261, 18.512], [7.21, 0.424, 19.638], [6.563, 5.136, 15.859], [5.354, 8.096, 13.761], [6.242, 6.839, 12.386], [9.375, 8.076, 14.641], [3.978, 9.546, 15.84], [4.453, 0.617, 16.482], [0.387, 0.245, 17.012], [1.753, 7.189, 15.395], [4.008, 4.07, 16.318], [6.606, 1.501, 14.326], [7.558, 0.12, 14.859]]}, "structure_after_r2SCAN": {"cell_angstrom": [10.5, 10.5, 29.0], "elements": "O O O O Si O O Si O Si O Si O O O O O Si Si O O Si Si Si O Si O O O Si O O O Si Si O O O Si O Si O O Si O Si O O Si O O O O O Si O O O O O O Si O Si Si O O O Si O O Si O O Hf O O O O O Hf O Hf Hf O O O Hf Hf O Hf Hf O O Hf Hf O O O O O O O O O Hf O O Hf Hf O O O O O O O Hf O O O Hf Hf Hf O Hf Hf O O O Hf O O O Hf O O O Hf O Hf O Hf O Dy O O O O O Ge Dy O O O O Dy O O O Ge Ge O Dy Ge O", "tags": "1110101011001110101010100111111101010000011100000000000110011100111100011122121222121121222221111111221212212122121121211121112222122112211121221111111111111111111111", "positions_angstrom": [[4.308, 7.051, 10.299], [7.475, 7.551, 10.048], [9.843, 2.443, 12.153], [5.884, 2.443, 5.577], [2.792, 1.69, 11.488], [0.564, 1.267, 5.492], [6.715, 1.137, 12.512], [8.22, 1.629, 8.377], [9.225, 6.09, 9.076], [4.476, 5.412, 10.246], [4.979, 0.571, 7.343], [3.121, 4.092, 7.76], [5.159, 9.524, 12.218], [0.706, 9.466, 9.837], [1.546, 8.354, 12.073], [8.508, 2.124, 5.338], [9.876, 9.928, 11.993], [9.2, 8.319, 5.954], [1.685, 8.492, 9.023], [8.0, 7.351, 5.348], [5.631, 0.654, 10.072], [5.835, 0.018, 8.596], [6.929, 6.293, 11.02], [1.862, 1.843, 8.854], [3.276, 1.653, 5.708], [4.383, 8.034, 9.009], [8.542, 2.105, 9.88], [3.432, 4.846, 9.162], [10.284, 6.51, 11.562], [1.348, 6.923, 11.352], [10.322, 4.154, 10.272], [1.62, 7.016, 9.773], [7.012, 6.582, 7.625], [9.491, 5.487, 10.529], [3.934, 6.487, 6.247], [3.178, 9.079, 9.239], [9.583, 1.3, 7.574], [5.411, 6.386, 5.553], [4.66, 1.943, 6.527], [0.157, 7.94, 5.305], [6.974, 6.236, 6.024], [1.871, 0.418, 11.853], [3.091, 1.788, 9.882], [9.937, 2.61, 10.586], [1.915, 0.639, 7.763], [9.534, 1.0, 5.97], [1.792, 3.168, 7.892], [2.84, 7.321, 5.388], [8.152, 7.243, 8.586], [7.395, 0.229, 8.189], [2.162, 9.77, 5.502], [4.149, 7.168, 7.689], [7.429, 4.682, 5.706], [3.195, 5.057, 6.472], [1.643, 8.293, 5.885], [4.247, 1.499, 12.14], [6.058, 5.29, 10.028], [9.048, 9.944, 5.703], [7.467, 2.858, 7.619], [8.159, 5.288, 11.402], [4.191, 4.728, 11.677], [5.429, 0.483, 11.678], [4.41, 3.12, 7.616], [1.981, 0.748, 6.117], [2.89, 4.426, 12.586], [0.585, 1.768, 9.823], [5.678, 8.924, 8.721], [2.166, 3.086, 12.021], [7.337, 3.072, 6.011], [9.196, 7.953, 7.557], [1.437, 8.235, 7.482], [0.836, 9.734, 11.453], [3.286, 3.321, 19.562], [-0.435, 8.556, 19.564], [1.617, 0.61, 22.822], [-0.136, 7.008, 23.246], [2.959, 1.985, 16.733], [1.62, 9.856, 21.238], [0.4, 1.973, 16.928], [5.118, 9.864, 21.234], [8.616, 0.611, 22.82], [5.117, 7.336, 21.435], [8.237, 9.101, 15.606], [5.117, 0.613, 22.819], [0.459, 0.578, 19.178], [4.846, 1.825, 14.885], [5.117, 2.086, 21.429], [8.889, 10.641, 19.296], [6.868, 8.45, 21.718], [6.868, 4.568, 23.191], [5.117, 5.863, 22.823], [-0.131, 3.196, 21.72], [3.368, 4.567, 23.195], [0.435, 3.346, 19.426], [5.991, 7.03, 16.721], [1.983, 2.01, 18.625], [3.407, 8.581, 19.726], [5.246, 3.581, 17.431], [2.002, 5.805, 12.32], [9.843, 5.599, 18.556], [-0.133, 4.566, 23.191], [8.618, 7.332, 21.425], [8.003, 7.702, 17.141], [6.87, 7.01, 23.245], [7.015, 8.475, 19.633], [6.868, 3.2, 21.717], [1.617, 7.329, 21.432], [4.826, 8.414, 17.624], [3.366, 8.448, 21.722], [9.848, 3.605, 17.709], [6.868, 9.818, 23.193], [-0.134, 9.815, 23.189], [8.761, 2.046, 18.589], [1.617, 2.079, 21.43], [3.537, 5.611, 18.32], [5.352, 0.652, 17.346], [3.365, 7.009, 23.25], [5.113, 4.666, 19.132], [8.618, 2.082, 21.431], [7.399, 3.095, 14.119], [3.104, 4.355, 14.14], [1.585, 5.398, 18.952], [3.367, 3.199, 21.72], [2.75, 8.011, 16.452], [1.422, 9.72, 17.08], [1.592, 9.293, 19.141], [1.617, 5.859, 22.824], [5.117, 4.614, 21.236], [3.366, 1.759, 23.246], [3.368, 9.817, 23.195], [6.734, 2.194, 18.042], [6.866, 1.76, 23.244], [8.615, 9.859, 21.235], [7.942, 3.382, 16.805], [5.051, 9.796, 19.036], [8.618, 4.609, 21.234], [-0.133, 1.757, 23.249], [6.586, 3.306, 19.634], [8.384, 7.059, 18.971], [3.145, 0.386, 18.948], [8.617, 5.862, 22.818], [6.577, 6.015, 18.548], [-0.132, 8.445, 21.717], [1.619, 4.608, 21.239], [-0.022, 6.431, 14.104], [6.385, 8.375, 15.2], [9.429, 4.878, 15.262], [10.089, -0.023, 14.963], [4.163, 6.675, 15.785], [9.112, 10.088, 17.322], [7.788, 4.341, 15.323], [9.071, 0.861, 13.225], [1.449, 4.298, 17.324], [1.674, 7.356, 18.171], [6.856, 0.502, 19.231], [6.524, 5.481, 15.461], [5.025, 7.914, 13.594], [6.236, 6.774, 12.354], [9.101, 7.929, 14.4], [3.58, 9.724, 15.48], [4.082, 0.767, 16.13], [0.104, 0.287, 16.575], [1.582, 7.252, 15.181], [3.458, 4.195, 16.208], [6.422, 1.642, 14.198], [7.462, 0.449, 14.914]]}, "notes_on_the_results": {"known_limit": "Where our DFT code holds a lanthanide's 4f shell in the core, it uses pslibrary's PAW files with an added f projector. That projector was set by agreement with VASP, so a repeat in VASP isn't wholly independent. "}, "run_times": ["melt and quench of 2 cells with the learned potential PET-MAD, 64 runs (166 atoms): 1,964 to 5,375 s each on 4 vCPUs (AMD EPYC, Intel Xeon).", "r²SCAN relaxation in our DFT code, 128 runs (166 atoms): 105 to 1,311 s each on 16 vCPUs (AMD EPYC, Intel Xeon).", "HSE06 single point in our DFT code, 4 runs (166 atoms): 472 to 553 s each on 16 vCPUs (AMD EPYC)."]}